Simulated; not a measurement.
{"formula": "BaCrF4", "space_group": "I4/mcm", "property": "surface energy and band edges", "of": {"face": "(1 0 0)", "termination": "2 F, with BaCr at 0.99 Å beneath it as cut"}, "method": {"name": "r²SCAN+U (U = 1 eV on Cr) on a slab, with HSE06 for the band edges that are marked so", "program": "dft", "known_error": "Magnets with a gap are untested, and on ten faces of other crystals ionisation energies were on average 0.8 eV too low in r²SCAN and 0.4 eV off in HSE06, and up to 1.7 and 1.1 too low. No slab in those tests had a U."}, "notes": ["The slab was started in the crystal's magnetic order, and no other was tried at the face.", "The moments are sizes, for each element's outermost atoms, however deep those lie. Each is within a sphere whose radius is about 0.4 of its atom's shortest bond, so a change in that bond at the face changes the value by that alone.", "The cut breaks 11.9 Ba–F (2.66 Å) bonds per nm², for the two new faces together.", "In the slab's middle, the orbitals that have a U started from the crystal's own filling. Near its faces they went on from a thinner slab's, which had started from that too. The free atoms were slightly shaken. The outer ions' other fillings weren't searched, and one may lie lower.", "The slab is bare and stoichiometric. A learned potential (PET-OMat) chose its cut and starting positions, from which r²SCAN+U relaxed it, with its middle held. A reconstruction may have been missed.", "The remaining notes are on the crystal's structure and ground state.", "In our tests on five chlorides and bromides, the gap in r²SCAN with a U was up to 1.5 eV too narrow. We have tested no fluoride, whose gap may be several eV too narrow.", "r²SCAN+U can choose the wrong magnetic order, or give one to a crystal that really has none."], "caution": "Some of these results are doubtful; see the notes after them.", "structure": {"cell": {"a": 6.016, "c": 11.216}, "sites": [["Ba", "4a", 0, 0, 0.25], ["Cr", "4d", 0, 0.5, 0], ["F", "16l", 0.1654, 0.6654, 0.122]], "relaxed_in": "r²SCAN+U (U = 1 eV on Cr)", "starting_structure": "a guess, made by putting other elements into another crystal's structure, and relaxing or resizing it with learned potentials", "slab": {"atoms": 72, "thickness_A": 18.0, "surface_cell": {"a": 6.02, "b": 11.22, "gamma": 90.0}}}, "values": {"surface_energy_J_per_m2": 0.47, "ionisation_energy_eV": 5.04, "electron_affinity_eV": 1.85, "ionisation_energy_hse06_eV": 5.82, "electron_affinity_hse06_eV": 1.54, "gap_at_face_eV": 3.19, "tensile_surface_stress_averaged_over_directions_N_per_m": 0.1, "outer_atoms_move_out_from_slab_middle_A": {"F": -0.18}, "moment_within_spheres_of_topmost_atoms_μB": {"Cr": 2.96}, "their_moment_within_spheres_in_the_crystal_μB": {"Cr": 3.04}}, "ground_state": {"method": "r²SCAN+U", "program": "dft", "energy_above_hull_meV_per_atom": 50, "magnetic_order": "ferromagnetic", "kind_of_order_is_decided_in_this_method": false}, "notes_on_the_results": {"notes": ["In HSE06 the crystal and the slab may have their open shells in different states, so its band edges are less sure.", "The remaining notes are on the crystal's structure and ground state.", "The lowest calculated mixture of competing phases rests on the fitted energy of Cr, with which that metal's compounds are usually off by 0.1 eV for each of its atoms, and seldom by over 0.3. Alloys and other metal-rich compounds of Cr are left out in r²SCAN+U, and one of them might lower the mixture.", "The magnetic order is undecided, since the lowest states are too close to rank with confidence.", "The gap depends on the order: in r²SCAN+U and on the same k-points, another state, with opposed spins and no net moment, has a gap that is 0.21 eV wider."]}, "run_times": {"this_property": ["The learned potential PET-OMat, first guess at the structure, which DFT may not use (12 atoms): 9 s on 4 vCPUs (AMD EPYC).", "The learned potential PET-OMat, screening and relaxations of candidate slabs, 3 runs (at most 96 atoms): from 48 s (1 face) to 7.2 min (12 faces) on 16 vCPUs (AMD EPYC), summing to 9.3 min.", "r²SCAN+U relaxation in a fixed cell, 12 runs (spin-polarised): from 24 s (12 atoms, 60 k-points, 4 steps) to 6.7 min (72 atoms, 6 k-points, cell with vacuum, 6 steps) on 16 vCPUs (Intel Xeon), summing to 21 min.", "r²SCAN+U single point, 5 runs (spin-polarised): from 21 s (12 atoms, 64 k-points) to 60 s (24 atoms, 4 k-points, cell with vacuum) on 4 vCPUs (Intel Xeon), summing to 3.4 min.", "r²SCAN+U single point, 12 runs (spin-polarised): from 20 s (24 atoms, 30 k-points) to 3.4 min (72 atoms, 8 k-points, cell with vacuum) on 16 vCPUs, summing to 15 min.", "r²SCAN+U single point with band energies, 4 runs (spin-polarised, cell with vacuum): from 3.5 min (36 atoms, 16 k-points, bands at 20 k-points) to 6.2 min (72 atoms, 6 k-points, bands at 17 k-points) on 16 vCPUs (Intel Xeon), summing to 19 min.", "r²SCAN+U single point with band energies, 2 runs (12 atoms, bands at 1 k-point, spin-polarised): 13 s (3×3×3 k-mesh) and 15 s (32 k-points) on 4 vCPUs (Intel Xeon).", "HSE06 single point with band energies (12 atoms, 3×3×3 k-mesh, bands at 3 k-points, spin-polarised): 22 s on 16 vCPUs (Intel Xeon).", "HSE06 single point, 4 runs (4 k-points, spin-polarised, cell with vacuum): from 10 min (24 atoms) to 2.2 h (48 atoms) on 16 vCPUs (Intel Xeon), summing to 4.0 h.", "Together these used 81 vCPU-hours.", "These runs were for 4 cuts of its faces together."]}}